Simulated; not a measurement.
{"formula": "NaLiCa2Cl6", "space_group": "R3", "property": "band gap", "method": {"name": "HSE06, without phonons or spin–orbit coupling, but for the values that name the coupling", "program": "our DFT code"}, "structure": {"cell": {"a": 6.757, "c": 18.404}, "sites": [["Na", "3a", 0, 0, 0], ["Li", "3a", 0, 0, 0.4974], ["Ca", "3a", 0, 0, 0.3008], ["Ca", "3a", 0, 0, 0.8036], ["Cl", "9b", -0.0017, 0.699, 0.402], ["Cl", "9b", 0.0258, 0.3403, 0.5651]], "relaxed_in": "r²SCAN+rVV10", "starting_structure": "a calculated one from the Alexandria database"}, "values": {"band_gap_eV": 7.16, "gap_type": "direct", "valence_top_at": "Γ", "conduction_bottom_at": "Γ", "least_direct_gap_eV": 7.16, "band_gap_with_spin_orbit_eV": 7.14}, "ground_state": {"method": "r²SCAN+rVV10", "program": "our DFT code", "energy_above_hull_meV_per_atom": 21, "band_gap_eV": 6.44, "magnetic_order": "none"}, "repeats": [{"of": "relaxation and ground state", "report": ["VASP relaxed NaLiCa₂Cl₆ again in r²SCAN+rVV10, from our DFT code's structure but with its own starting spins, with VASP's own PAW files and energies of the elements. Our DFT code's values are in brackets.", "It has space group R3, with a = 6.749 Å (6.757 Å), c = 18.387 Å (18.404 Å), and no atom shifted by more than 0.008 Å within the cell.", "Formation energy: −2.518 eV per atom (−2.519).", "Volume: 24.18 Å³ per atom (24.26).", "Gap in HSE06: 7.17 eV (7.16).", "Gap in r²SCAN+rVV10: 6.46 eV (6.44).", "For the gap, VASP ran HSE06 on a coarse k-mesh. Its gap is corrected by the change in our DFT code's from that mesh to the ground state's, which is under 0.01 eV."], "run_times": {"this_calculation": ["The learned potential PET-OMat, finite-difference Hessian to precondition DFT's relaxation (10 atoms): 11 s on 4 vCPUs (AMD EPYC).", "Our DFT code, HSE06 single point with band energies (10 atoms, 16 k-points, bands at 1 k-point): 5 s on 16 vCPUs (AMD EPYC)."]}}, {"of": "a study of the band edges with spin–orbit coupling", "report": ["VASP calculated the crystal again in r²SCAN with spin–orbit coupling, self-consistently and with no atom moved. VASP's levels were taken at the k-points of our DFT code's edges. The bands without the coupling are our DFT code's, and so is the finding of which levels have opposed spins.", "Band gap with the coupling: 6.52 eV, direct, at Γ.", "Without the coupling, the valence edge at Γ has three levels within 53 meV. With it, the second pair of levels there lies 41 meV lower than the first, and the third 143 meV lower. The closest fit to one threefold level has a split-off energy of 115 meV. That doesn't count as a value, since without the coupling another level lies only 268 meV beyond them, and may be among those pairs.", "Without the coupling, the conduction edge isn't a threefold level that lies clear of the other bands, so it gets no split-off energy.", "Spins at the valence edge: the band's two branches lie within 1 meV of each other. Near Γ they have no splitting that is linear in k, or one with a coefficient under 0.05 eV Å. The fit gives about 0.011, which is too small for this tool to resolve.", "Spins at the conduction edge: the band's two branches lie within 1 meV of each other. Near Γ they have no splitting that is linear in k, or one with a coefficient under 0.05 eV Å."]}], "notes_on_the_results": {"notes": ["The gap with spin–orbit coupling is HSE06's, less the 0.02 eV that the coupling takes from the gap in r²SCAN on this structure."], "on_the_method": {"known_error": "In our tests on 19 halides to which it gave over 6 eV, HSE06 was 2 eV narrower than the measured gap on average."}}, "run_times": {"this_property": ["Our DFT code, HSE06 single point with band energies (10 atoms, 25 k-points, bands at 3 k-points): 10 s on 16 vCPUs (AMD EPYC).", "Our DFT code, r²SCAN single point, 2 runs (10 atoms): 4 s (50 k-points) and 16 s (196 k-points) on 4 vCPUs.", "Our DFT code, r²SCAN single point with band energies, 2 runs (10 atoms, 50 k-points): 8 s (bands at 40 k-points) and 9 s (bands at 3 k-points) on 4 vCPUs.", "Our DFT code, r²SCAN+SOC single point with band energies (10 atoms, 50 k-points, with a search for the band edges over many further k-points): 13 s on 16 vCPUs (AMD EPYC).", "Together these used 8.6 vCPU-minutes.", "Of these, the runs added for a study of the band edges with spin–orbit coupling (methods run: r²SCAN, r²SCAN+SOC) used 5.9 vCPU-minutes.", "A calculation may also rest on runs that weren't added for it."]}}